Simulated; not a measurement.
{"formula": "TbZnSn", "space_group": "P6_3/mmc", "property": "electric field gradients and quadrupole couplings", "method": {"name": "r²SCAN", "program": "our DFT code", "known_error": "In our tests on 74 crystals, 83 quadrupole couplings of various elements lay typically 10% from the measured ones, and within 25% four times in five, though small ones can be far off."}, "notes": ["The gradients are for atoms at rest. Vzz is the tensor's principal value of largest size. A coupling is the size of eQVzz/h, for the isotope's tabulated quadrupole moment Q (Stone, IAEA, INDC(NDS)-0833, 2021). A site's number counts its element's sites in the structure's order.", "Spin–orbit coupling is left out, which can move the gradients at and beside Sn. In our tests it moved some heavy elements' by next to nothing, and Bi's in Bi₂Se₃ by over half.", "In our tests on five metals of lanthanides with 4f in the core, each relaxed in both codes, our DFT code's and VASP's gradients at atoms other than the lanthanide and Pt differed by up to a quarter, and small ones and their asymmetries by more.", "Any hyperfine field from the 4f moments of Tb is left out.", "The remaining notes are on the crystal's structure and ground state.", "Tb is calculated as trivalent, with its 4f electrons held in the core, so their moment and levels are left out. Its PAW file is pslibrary's, regenerated with an added f projector that was set by agreement with VASP.", "The ground state's values with spin–orbit coupling are our DFT code's without it, plus the changes that VASP finds in r²SCAN, since our DFT code can't add it with our PAW files that hold 4f electrons in the core."], "caution": "Some of these results are doubtful; see the notes after them.", "structure": {"cell": {"a": 4.46, "c": 16.099}, "sites": [["Tb", "2a", 0, 0, 0], ["Tb", "2b", 0, 0, 0.25], ["Zn", "4f", "1/3", "2/3", 0.161], ["Sn", "4f", "1/3", "2/3", 0.6146]], "relaxed_in": "r²SCAN", "starting_structure": "a calculated one from the Materials Project"}, "values": {"sites": {"Tb1": {"Vzz_1e21_V_per_m2": null}, "Tb2": {"Vzz_1e21_V_per_m2": null}, "Zn": {"Vzz_1e21_V_per_m2": 1.37, "asymmetry": 0.0, "Vzz_axis": "along c (towards a neighbouring Zn)", "isotope": "67Zn", "quadrupole_coupling_size_MHz": 4.03, "highest_NQR_line_MHz": 1.21}, "Sn": {"Vzz_1e21_V_per_m2": -4.38, "asymmetry": 0.0}}}, "ground_state": {"method": "r²SCAN", "program": "our DFT code", "energy_above_hull_meV_per_atom": 0, "magnetic_order_without_4f_moments": "none"}, "notes_on_the_results": {"notes": ["In 10²¹ V/m², Vzz comes out as −0.48 (asymmetry 0.00) at Tb1 and +1.07 (asymmetry 0.00) at Tb2. That isn't given as a value, since the 4f electrons are frozen as a round shell, which leaves out their own gradient.", "At Sn, a coarser mesh of k-points may change the gradient by up to a quarter, or by 0.04 × 10²¹ V/m² where it is small."]}, "run_times": {"this_property": ["Our DFT code, r²SCAN single point with electric field gradients (12 atoms, 784 k-points): 11 s on 16 vCPUs (AMD EPYC).", "Our DFT code, r²SCAN single point with electric field gradients (12 atoms, 363 k-points): 18 s on 4 vCPUs (AMD EPYC).", "Together these used 4.1 vCPU-minutes."]}}